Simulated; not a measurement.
{"title": "A matched pair for the selective deposition of Mo: MoCl₅, with SiMe₃(NMe₂) as the inhibitor, on Mo(110) and on methylated SiO₂", "precursor": "MoCl₅ [molybdenum pentachloride]", "inhibitor": "SiMe₃(NMe₂) [(dimethylamino)trimethylsilane]", "co-reactant": "H₂ [hydrogen]", "series": ["Selective deposition: MoCl₅ [molybdenum pentachloride], after SiMe₃(NMe₂) [(dimethylamino)trimethylsilane], on two surfaces. The first is bare Mo(110), and the second is each member in turn"], "method": "Plane-wave PAW DFT, on periodic slabs. Learned potentials quenched any glass and proposed the poses and paths, and r²SCAN+rVV10 refined the lowest, so it gives the structures, bond lengths and charges. The other functionals' energies are single points on those structures, with hybrids only where the slab has a gap. A lower pose or path may exist, and only a few sorts of first reaction were searched. On a layer those were up to three sorts at what is left of the surface, and one attack on the inhibitor.", "known_errors": "Such calculations failed our test of whether they predict a measured selectivity. A kinetic rule, which we fixed beforehand, turned their energies into a call of growth on one surface, on the other, or with no selectivity. It was right for 22 of 50 published cases (44%), where always saying “no selectivity” is right for 25. Of the 25 selective cases it got 6 and had 3 backwards, and it called 9 of the other 25 selective. Where all the functionals agreed it was right for 19 of 38. On 24 further cases it got 11, as does that same guess. This tests the slabs, the energies and that rule together, and says nothing of any one energy's accuracy. The simpler comparisons of rates that are given here weren't tested themselves, and neither they nor the methods' agreement should be read as a forecast of whether or where a film grows. Each surface is one small, ideal patch, which is taken to stay as it is. A rate is that of the most reactive site that was found, however scarce, so a face with few such sites can seem as reactive as one with many. Steps, grain boundaries, dirt, later reactions, the precursor's decomposition in the gas and the growth of nuclei are left out, so a ratio of first steps' rates isn't a film's selectivity. This method's transition states missed our check against measurements: r²SCAN+rVV10 put 18 of 19, mostly of small molecules on silicon and metals, lower against the gas than experiments do, and was off by 0.38 eV on average (76% of their mean size, or 3.7 decades in a rate at 250 °C), and rev-vdW-DF2 by 0.30 eV (59%). A second check judged r²SCAN+rVV10's mean errors by pass marks that we fixed beforehand. Its measurements are mostly of small molecules, and its desorptions mostly of weakly bound ones, near 200 K. The 55 free-energy barriers to desorption from metals were 22% off, mostly too high, which passes, but is no better than guessing one value for all (rev-vdW-DF2 was 30% off, mostly too low, and misses). Without Au and Ag r²SCAN+rVV10's error is 32%, which would miss. The 31 on bare oxides and graphite were 18% off, which passes (rev-vdW-DF2 was 29% off, and misses). The 20 prefactors of desorption were 1.5 decades off, mostly too high, which only just passes, but is no better than guessing one value for all. The 16 free-energy barriers to a first reaction on metals were 26% off, mostly too low, which misses (rev-vdW-DF2 was 26% off, mostly too low, and misses). The 14 free-energy barriers to a layer's decomposition on metals were 51% off, mostly too high, which misses, and is no better than guessing one value for all (rev-vdW-DF2 was 50% off, and misses). The worst was four times too high, in a perfect layer that left its fragments no free site, and 3 more layers gave no value. The 10 chances that a precursor reacts at a collision were 4.2 decades off, too high in 8, which misses, and is no better than guessing one value for all (rev-vdW-DF2 was 4.0 decades off, too high in 8, and misses). About half of those references are our estimates from the dose that saturates a face, whereas the calculation is for its best site. The 12 chances that H₂ or CH₄ reacts at a collision with a metal were 1.6 decades off, too high in 12, which passes (rev-vdW-DF2 was 1.0 decades off, too high in 10, and passes). The 43 full layers' densities were 27% off, which misses. On metals the outcome was right for 42 of 43 molecules that react on heating, and 18 of 27 that leave whole, which misses. Another 5 of its slowest cases hadn't ended. No rate was checked for a precursor of Mo, Ru or Hf, on a native oxide, or for any precursor on a layer. The methylated SiO₂ slab may not be in its lowest form. ", "definitions": "Energies are electronic ones, in eV, with no zero-point term. A binding energy, a top and a reaction energy count from the surface and the molecule apart, and are negative where they lie lower. A reaction's top is its highest saddle, or what stands in for one, and its products may lie higher still. Its barrier is that top above the whole molecule's bound state, as it's given. No barrier was searched between that state and the gas or a path's start, so the desorption barrier is taken as the binding's size. A reaction's values are those of the site where its path was followed, and its product may lie lower at another. A table of the fastest reaction's rates takes each method's own fastest at each temperature. But on a layer each reaction's way in from the gas was followed too, and gives the top where it's the harder step. A layer's loss counts from the intact layer, with any co-reactant apart. It's that of one of the better-held molecules, so a weaker one may go sooner, and the last ones later. A method that has no value for it is given r²SCAN+rVV10's in the fates. Those and the uptakes are a freshly dosed layer's, before any co-reactant. A star marks what is bound to the surface, and ·H a molecule or ligand that has taken up a hydrogen.", "rates": {"about": "Rates are by transition-state theory, from each named method's energies on r²SCAN+rVV10's structures, with a value for each temperature. The spread is the range of the methods' logarithms. rev-vdW-DF2 and optB88-vdW are close kin, so their agreement shows little. Gases are ideal, with their translation, rigid rotation, symmetry number and spin. Calculated vibrations are r²SCAN+rVV10's harmonic ones, of the whole molecule and of the surface's light atoms that it engages. A small imaginary one counts as real, and any under 50 cm⁻¹ is raised to that. Vibrations from the clean face are r²SCAN+rVV10's harmonic ones for the same sort of state without the inhibitor, so they leave out any entropy that crowding takes. Estimated vibrations come from a rule of ours, which turns a gas's rigid motions into soft vibrations and is fitted to calculated ones, so their prefactors are only typical ones. On 919 calculated states, most of them outside that fit, it misses the free energy's thermal part by 12% on average (about 13-fold in a rate at 280 °C), and by far more with bulky ligands, so it's shifted to match a like calculated state where there is one. Every site is taken to cover 0.2 nm², to match the calculated one, to ignore its neighbours and to trap each molecule that strikes it while it's empty. Desorption follows from that by detailed balance. “At once” marks a constant over kT/h, about 10¹³ s⁻¹, where this theory fails and no spread is given. A reaction's rate is how fast an unreacted site is converted for good, if that were its only reaction. A product can fall back until its by-product leaves, or until a further step uses it up, which is assumed to take a second. Only the time that a site spends unreacted is counted, so a rate can exceed that step's. A reaction with no barrier, whose product lies below the bound molecule, is taken straight from the gas, with no wait as that molecule, so its rate is an upper limit. A layer's group that leaves as a molecule counts as lost only once it's in the gas. An H atom that splits off an arriving molecule on a metal is assumed not to return. The rate includes the wait for a molecule, so it can't exceed the collisions, and methods that all reach that limit may still differ on the barrier. Tunnelling, other conformers and a weakly bound molecule's free gliding are left out, so the spread isn't the whole error. These are single steps on an ideal face, and not rates of growth.", "celsius": [250, 400, 550], "pressures_Pa": {"precursor": 10, "inhibitor": 100, "co-reactant": 100}}, "surfaces": {"Mo(110)": {"is": "bare Mo(110)", "work_function_eV": {"r²SCAN+rVV10": 4.74}}, "methylated SiO₂": {"is": "amorphous SiO₂ with 4.1 Si–CH₃ per nm²", "note": "This is one patch of 1.5 nm² of one glass, whose sites differ from each other and from other patches'. It has strained small rings, and hollows about 5 Å deep. Its CH₃ are crowded, so taking one off can also release strain.", "slab's_band_edges_from_the_vacuum_eV": {"r²SCAN+rVV10": {"highest_filled": -7.25, "lowest_empty": -1.11}, "HSE06-D3(BJ)": {"highest_filled": -7.93, "lowest_empty": -0.94}}}}, "precursor_on_the_clean_surfaces": {"Mo(110)": {"cell": "1.12 nm², 64 atoms before the gas, 3×3 k-points and 510 eV", "doubts": ["Some of these results are doubtful; see the notes after them."], "whole_molecule": {"held_by": "4 bonds between its Mo and the face's Mo and 8 bonds between its Cl and the face's Mo", "shortest_distances_Å": {"its Mo to the face's Mo": 2.58, "its Cl to the face's Mo": 2.41}, "its_most_stretched_bond": "Mo–Cl, by 16%", "bader_charge_of_the_bound_molecule_e": -1.8, "binding_energy_eV": {"r²SCAN+rVV10": -6.78, "rev-vdW-DF2": -6.31, "optB88-vdW": -6.23, "spread": "0.55 eV (8%)"}, "vibrations": "calculated", "desorption": {"log10_prefactor_per_second_at_400_C": 17.4, "log10_rate_constant_per_second": {"r²SCAN+rVV10": [-46.6, -32.3, -23.3], "rev-vdW-DF2": [-42.0, -28.8, -20.4], "optB88-vdW": [-41.3, -28.2, -19.9], "spread": [5.3, 4.1, 3.4]}}}, "fastest_reaction_by_r²SCAN+rVV10_at_400_C": {"equation": "MoCl₅ → MoCl₄* + Cl*", "doubts": ["Some of these results are doubtful; see the notes after them."], "sort": "scission of its Mo–Cl bond", "bader_charge_of_the_gas's_atoms_at_its_end_e": -2.19, "vibrations": "calculated", "notes_on_the_results": {"doubts": ["No barrier was found on the path to its product, so its rate is an upper limit."]}}, "notes_on_the_results": {"doubts": ["The search for poses also met a reacted state (MoCl₅ → MoCl₃* + Cl* + Cl*) at about -7.7 eV in r²SCAN+rVV10, below the bound molecule and every product on the surface that is given. No path to it is given, so the molecule may be held more firmly than these values and rates suggest."]}}}, "inhibitor_on_the_clean_surfaces": {"Mo(110)": {"cell": "1.12 nm², 64 atoms before the gas, 3×3 k-points and 510 eV", "whole_molecule": {"held_by": "1 bond between its N and the face's Mo", "shortest_distances_Å": {"its N to the face's Mo": 2.45}, "its_most_stretched_bond": "Si–N, by 5%", "bader_charge_of_the_bound_molecule_e": -0.12, "binding_energy_eV": {"r²SCAN+rVV10": -1.33, "rev-vdW-DF2": -1.1, "optB88-vdW": -1.15, "spread": "0.23 eV (17%)"}, "vibrations": "calculated", "desorption": {"log10_prefactor_per_second_at_400_C": 18.3, "log10_rate_constant_per_second": {"r²SCAN+rVV10": [6.1, 8.9, 10.6], "rev-vdW-DF2": [8.4, 10.6, 12.0], "optB88-vdW": [7.9, 10.3, 11.7], "spread": [2.3, 1.7, 1.4]}}}, "fastest_reaction_by_r²SCAN+rVV10_at_400_C": {"equation": "SiMe₃(NMe₂) → C₅H₁₄NSi* + H*, by C–H scission", "doubts": ["Some of these results are doubtful; see the notes after them."], "sort": "scission of one of its C–H bonds", "lengths_at_its_top_Å": {"C–H, parting": 1.43}, "bader_charge_of_the_gas's_atoms_at_its_end_e": -1.11, "reaction_energy_eV": {"r²SCAN+rVV10": -2.35, "rev-vdW-DF2": -2.03, "optB88-vdW": -1.97, "spread": "0.38 eV (16%)"}, "vibrations": "calculated", "log10_prefactor_per_second_at_400_C": 12.0, "notes_on_the_results": {"doubts": ["By r²SCAN+rVV10 at 400 °C its H could return within a second, so its rate holds only if that H is carried off.", "Its reaction energy is that of a lower form of the product, to which no way was calculated."]}}, "other_reactions": [{"equation": "SiMe₃(NMe₂) → SiC₄H₁₂N* + CH₃*", "doubts": ["Some of these results are doubtful; see the notes after them."], "r²SCAN+rVV10": {"reaction_energy_eV": -2.36}, "notes_on_the_results": {"doubts": ["At 400 °C its product mostly falls back.", "Its reaction energy is that of a lower form of the product, to which no way was calculated."]}}, {"equation": "SiMe₃(NMe₂) → SiMe₃* + NMe₂*", "doubts": ["Some of these results are doubtful; see the notes after them."], "r²SCAN+rVV10": {"reaction_energy_eV": -2.42}, "notes_on_the_results": {"doubts": ["No path was found.", "On its path the molecule comes near its periodic image, so the values include that contact."]}}]}, "methylated SiO₂": {"cell": "1.45 nm², 113 atoms before the gas, 1×1 k-points and 540 eV", "whole_molecule": {"held_by": "no bond or hydrogen bond, going by distances", "shortest_distances_Å": {"its N to the face's H": 2.47}, "bader_charge_of_the_bound_molecule_e": 0.02, "binding_energy_eV": {"r²SCAN+rVV10": -0.61, "rev-vdW-DF2": -0.58, "optB88-vdW": -0.85, "HSE06-D3(BJ)": -0.72, "ωB97M-V": -0.68, "spread": "0.27 eV (44%)"}, "vibrations": "calculated", "desorption": {"log10_rate_constant_per_second": {"r²SCAN+rVV10": [12.4, "at once", "at once"], "rev-vdW-DF2": [12.7, "at once", "at once"], "optB88-vdW": [10.0, 11.6, 12.6], "HSE06-D3(BJ)": [11.3, 12.6, "at once"], "ωB97M-V": [11.7, 12.9, "at once"], "spread": [2.7, null, null]}}}, "fastest_reaction_by_r²SCAN+rVV10_at_400_C": {"equation": "SiMe₃(NMe₂) → SiMe₃* + NMe₂*, opening one of the face's Si–O bonds", "doubts": ["Some of these results are doubtful; see the notes after them."], "sort": "scission of its Si–NMe₂ bond", "lengths_at_its_top_Å": {"Si–N, parting": 2.62, "O–Si, parting": 2.21, "Si–O, forming": 1.71, "N–Si, forming": 1.77}, "bader_charge_of_the_gas's_atoms_at_its_end_e": 0.08, "reaction_energy_eV": {"r²SCAN+rVV10": 0.86, "rev-vdW-DF2": 0.89, "optB88-vdW": 0.62, "HSE06-D3(BJ)": 0.86, "ωB97M-V": 0.69, "spread": "0.27 eV (31%)"}, "vibrations": "calculated and estimated", "log10_prefactor_per_second_at_400_C": 11.0, "notes_on_the_results": {"doubts": ["By r²SCAN+rVV10 at 400 °C its product mostly falls back, so its rate rests on the assumed further step, and would be higher if that is quicker.", "A stretch of its way has no located saddle, and a higher one may lie there.", "Its top has no imaginary vibration among the atoms that were moved, so it's very flat, or needs more of the face to move."]}}}}, "inhibitor_layers": {"Mo(110)": {"form": "a layer of SiC₅H₁₄N from SiMe₃(NMe₂), held by C–Mo and N–Mo bonds (SiMe₃(NMe₂) → SiC₅H₁₄N* + ½ H₂)", "molecules_in_the_cell": 3, "molecules_per_nm2": 2.0, "height_Å": 5.5, "bonds_to_the_face": {"C–Mo": {"for_each_molecule": 2.3, "mean_Å": 2.36}, "N–Mo": {"for_each_molecule": 1.0, "mean_Å": 2.44}}, "share_of_the_face_hidden_from_above": 0.82, "widest_opening_from_above_Å": 1.9, "widest_opening_with_one_missing_Å": 7.2, "energy_of_adding_the_first_eV": {"r²SCAN+rVV10": -1.64, "rev-vdW-DF2": -1.46, "optB88-vdW": -1.42, "spread": "0.22 eV (13%)"}, "loss_by_heat": {"equation": "C₅H₁₄NSi* → CH₂* + C₄H₁₂NSi*", "doubts": ["Only the scission of one of each molecule's Si–C bonds was searched. Its other bonds may part far sooner.", "Some of these results are doubtful; see the notes after them."], "reaction_energy_eV": {"r²SCAN+rVV10": -0.34, "rev-vdW-DF2": -0.27, "optB88-vdW": -0.13, "spread": "0.21 eV (62%)"}, "vibrations": "calculated and estimated", "log10_rate_of_crossing_its_top_per_molecule_per_second": {"r²SCAN+rVV10": [10.1, 10.6, 11.0], "rev-vdW-DF2": [10.3, 10.8, 11.1], "optB88-vdW": [9.4, 10.1, 10.5], "spread": [0.9, 0.7, 0.6]}, "notes_on_the_results": {"doubts": ["By r²SCAN+rVV10 at 400 °C its product mostly falls back, so its rate of crossing is an upper limit on its decomposing by this path.", "In C₅H₁₄NSi* → CH₂* + C₄H₁₂NSi* nothing was followed to the gas. Its products lie where the path ended, which may be far above their lowest places. So the molecule may decompose nearly as fast as it crosses that top."]}}, "loss_by_H₂": {"equation": "C₅H₁₄NSi* + H₂ → SiMe₃(NMe₂) + H*", "doubts": ["Some of these results are doubtful; see the notes after them."], "reaction_energy_with_the_by_product_in_the_gas_eV": {"r²SCAN+rVV10": 0.46, "rev-vdW-DF2": 0.46, "optB88-vdW": 0.58, "spread": "0.12 eV (26%)"}, "vibrations": "calculated", "notes_on_the_results": {"doubts": ["Its path passes through a minimum at -1.47 eV in r²SCAN+rVV10, and its rate includes the wait there, with another state's vibrations standing in for that minimum's.", "This is of H₂'s binding. The bound molecule has a bond far longer than in the gas (H–H, by 25%), so it's only loosely called whole.", "The layer is crowded, in that its weakest molecule gains 0.4 eV less than a lone one in r²SCAN+rVV10. Any one molecule's loss can relieve that, so a fast loss may only thin the layer."]}}}, "methylated SiO₂": {"no_layer": "No layer was built, since by r²SCAN+rVV10 the whole molecule leaves within a second even at 100 °C, and no reaction that was found would leave a lasting product within an hour at 1 kPa and up to 400 °C."}}, "precursor_on_a_layer_with_one_molecule_missing": {"Mo(110)": {"note": "These take the layer as given, though r²SCAN+rVV10 doesn't show it to stay at 250 or 400 or 550 °C.", "not_searched": ["No further reaction was searched, since in the learned potential the precursor reacts freely with the face itself."], "whole_molecule": {"held_by": "bonding of its Mo to the face's Mo and bonding of its Cl to the face's Mo", "shortest_distances_Å": {"its Cl to the face's Mo": 2.45, "its Mo to the face's Mo": 2.63}, "height_of_its_Mo_above_the_undisturbed_layer's_highest_heavy_atom_Å": -2.5, "bader_charge_of_the_bound_molecule_e": -1.97, "binding_energy_eV": {"r²SCAN+rVV10": -7.35, "rev-vdW-DF2": -6.75, "optB88-vdW": -6.74, "spread": "0.61 eV (8%)"}, "vibrations": "estimated", "desorption": {"log10_prefactor_per_second_at_400_C": 18.1, "log10_rate_constant_per_second": {"r²SCAN+rVV10": [-51.4, -35.9, -26.1], "rev-vdW-DF2": [-45.7, -31.4, -22.4], "optB88-vdW": [-45.6, -31.4, -22.4], "spread": [5.8, 4.5, 3.7]}}}, "fastest_reaction_by_r²SCAN+rVV10_at_400_C": {"equation": "MoCl₅ → MoCl₄* + Cl*", "doubts": ["Some of these results are doubtful; see the notes after them."], "sort": "scission of its Mo–Cl bond", "reaction_energy_eV": {"r²SCAN+rVV10": -7.4, "rev-vdW-DF2": -6.86, "optB88-vdW": -6.82, "spread": "0.58 eV (8%)"}, "vibrations": "from the clean face and estimated", "notes_on_the_results": {"doubts": ["No barrier was found on the path to its product, so its rate is an upper limit.", "That nothing hinders its way from the gas is the learned potential's finding alone."]}}, "other_reactions": [{"equation": "MoCl₅ → its products* (Mo–Cl parted)", "doubts": ["Some of these results are doubtful; see the notes after them."], "r²SCAN+rVV10": {"reaction_energy_eV": -7.59}, "notes_on_the_results": {"doubts": ["No barrier was found.", "That nothing hinders its way from the gas is the learned potential's finding alone."]}}]}}, "comparison": {"about": "These are calculated steps on ideal slabs, and no forecast of whether or where a film grows, even where the methods agree. A rule that we built on such steps called 22 of 50 published cases of selective deposition rightly (44%), where always saying “no selectivity” gets 25. What follows comes from the same states as the rates above. The precursor's uptake is how often an empty site gains it for at least a second. Where the bound molecule stays that long, every collision is assumed to count, less any that a calculated saddle before that state turns back. Otherwise it's the collisions times the chance of its likeliest reaction that leaves its central atom there. It has a range where a product can fall back or carry that atom off, or where the whole molecule, if it ignored its neighbours, would fill most sites but leaves within a second, as the further step that uses that state up takes a second or no time. Where r²SCAN+rVV10 has a by-product leave within that second, its calculated exit is the further step, and gives no range. By our own criterion the inhibitor stays where a lone molecule takes the layer's form within 100 s at 100 Pa, and then can't return to the gas within a second. A form that loses an H to a metal, or an acidic one to a bare metallic nitride's N or a metal's adsorbed O (whose hop to the metal is assumed), stays instead unless it's over 0.2 eV uphill in free energy, with that H adsorbed or gone as H₂ at 0.1 Pa, and always where we lack the H's energy. The layer is then taken to be complete, unless heat removes one of its molecules, or takes one over the top of a scission on a metal (other than a β hydrogen's), within a second, which may only thin it, and the precursor then has no rate. Nor has it where a form that wouldn't last crosses such a top, or loses one of two fragments other than H, sooner than it returns to the gas. Otherwise, where no form stays the surface is taken to be clean, though a few molecules may still break there, and where only another form does, whose layer wasn't calculated, the precursor has no rate. A layer is full by our own cut-off on what a further molecule gains, and a missing molecule's site is as it was before the inhibitor came. Further bonds, cross-links and reactions of a molecule's leftover ligands are left out, and only a few sorts of loss were searched. A form that has given off a by-product is assumed not to return, though on a hydroxylated oxide it might, by taking a neighbouring OH's proton.", "the_inhibitor's_fate": {"Mo(110)": {"note": "These leave out a possible way of decomposing, which wasn't searched.", "r²SCAN+rVV10": ["thins or decomposes", "thins or decomposes", "thins or decomposes"], "rev-vdW-DF2": ["thins or decomposes", "thins or decomposes", "thins or decomposes"], "optB88-vdW": ["thins or decomposes", "thins or decomposes", "thins or decomposes"]}, "methylated SiO₂": {"r²SCAN+rVV10": ["doesn't stay", "doesn't stay", "doesn't stay"], "rev-vdW-DF2": ["doesn't stay", "doesn't stay", "doesn't stay"], "optB88-vdW": ["doesn't stay", "doesn't stay", "doesn't stay"], "HSE06-D3(BJ)": ["doesn't stay", "doesn't stay", "doesn't stay"], "ωB97M-V": ["doesn't stay", "doesn't stay", "doesn't stay"]}}, "log10_of_the_precursor's_uptake_on_Mo(110)_over_that_on_methylated SiO₂": {"without the inhibitor": {"r²SCAN+rVV10": ["18.3 to 28.8", "15.4 to 26.0", "13.5 to 24.2"], "rev-vdW-DF2": ["18.9 to 29.3", "15.8 to 26.4", "13.8 to 24.5"], "optB88-vdW": ["17.0 to 27.4", "14.4 to 24.9", "12.6 to 23.3"], "spread": [1.9, 1.5, 1.2]}}, "at_400_C": {"without the inhibitor": "By r²SCAN+rVV10, on Mo(110) the precursor binds by 6.8 eV and stays, and is assumed to be taken up at every collision, which is an upper limit, as any barrier on its way in is left out. On methylated SiO₂ the precursor is taken up by reacting (MoCl₅ → MoCl₄* + Cl*, opening one of the face's Si–O bonds), at under 10^-10 s⁻¹. Its calculated uptake is at least tenfold faster on Mo(110) by all 3 methods."}}, "run_times": {"about": "Measured hours of all the calculations that this pair draws on, most of which other records share. A card is a GPU.", "programs": ["dft", "dft", "PET-MAD-S 1.6.0", "simple-dftd3 1.7"], "r²SCAN+rVV10": {"core_hours": 1568.6}, "rev-vdW-DF2": {"core_hours": 119.21}, "optB88-vdW": {"core_hours": 106.09}, "HSE06-D3(BJ)": {"core_hours": 27.84, "card_hours": 0.01}, "ωB97M-V": {"core_hours": 11.29, "card_hours": 0.01}, "searches, and other runs": {"core_hours": 473.62, "card_hours": 0.15}}}